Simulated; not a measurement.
{"formula": "CsSmCdSe3", "space_group": "Cmcm", "property": "band gap", "method": {"name": "HSE06, without phonons or spin–orbit coupling", "program": "our DFT code", "known_error": "In our tests on six semiconductors with 4f electrons in the core, HSE06's gap was narrower than the measured one, mostly an edge of absorption, by 0.35 eV on average and by up to 0.6."}, "notes": ["Real 4f levels can lie within the gap, and absorb light below it.", "The remaining notes are on the crystal's structure and ground state.", "Sm is calculated as trivalent, with its 4f electrons held in the core, so their moment and levels are left out. Its PAW file is pslibrary's, regenerated with an added f projector that was set by agreement with VASP.", "Sm's empty 4f level may really lie below the conduction band, and narrow the gap."], "structure": {"cell": {"a": 4.306, "b": 15.795, "c": 11.225}, "sites": [["Cs", "4c", 0, 0.2572, 0.25], ["Sm", "4a", 0, 0, 0], ["Cd", "4c", 0, 0.5419, 0.25], ["Se", "4c", 0, 0.9399, 0.25], ["Se", "8f", 0, 0.3771, 0.5483]], "relaxed_in": "r²SCAN+rVV10", "starting_structure": "a measured one from the Crystallography Open Database"}, "values": {"band_gap_eV": 3.04, "gap_type": "direct", "valence_top_at": "Γ", "conduction_bottom_at": "Γ", "least_direct_gap_eV": 3.04}, "measured": ["Measured: band gap 2.45 eV (single crystal, (001) face).", "Measured: band gap 2.47 eV (single crystal, (010) face)."], "ground_state": {"method": "r²SCAN+rVV10", "program": "our DFT code", "energy_above_hull_meV_per_atom": 0, "band_gap_eV": 2.56, "magnetic_order_without_4f_moments": "none"}, "run_times": {"this_property": ["Our DFT code, HSE06 single point with band energies (12 atoms, 24 k-points, bands at 3 k-points): 94 s on 16 vCPUs (AMD EPYC)."]}}